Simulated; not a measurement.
{"series": "Guests put into the same voids of amorphous W₅₀Si₂₀N₃₀, in which only the guest changes", "guest": "Bi", "host": "amorphous W₅₀Si₂₀N₃₀", "what": "One extra Bi atom, put in turn into each cell's roomiest void and the roomiest that lies 4.5 Å or more from that, and the lowest way that was found out of the place in which it comes to rest. That can be the site of a host atom, which it has pushed away. These are single hops, often uphill or with neighbours moving too, and not a path across the film.", "method": "Plane-wave PAW DFT in our DFT code, in neutral cells at the host's own lattice, with a Gaussian smearing of 0.1 eV and no vibrational terms. r²SCAN relaxed the atoms to about 0.025 eV/Å, and ran climbing-image elastic bands to 0.06, at the one k-point (¼, ¼, ¼) and without the program's default test that a top has only one unstable direction. Its energies are single points with a search for lower electronic states, on a shifted 2×2×2 mesh, with a smooth cutoff centred on 510 eV, and are extrapolated to no smearing. PBEsol and RPBE have the same structures, scaled to the host's volume in that functional, with no relaxation or search of their own, so a very low barrier can come out negative. They start from r²SCAN's state, or for a foreign guest from V to Ni afresh, with a moment on it.", "search": "The learned potential PET-MAD-S 1.6 let the guest fall, up to six times, to any lower state that it found within 2 Å or behind a barrier under 0.3 eV. It then pulled it in up to 16 directions until it rested in a well 2 Å or more away, and relaxed up to six of those paths. r²SCAN ran up to four of the lowest. From r²SCAN's start, another learned potential then made bands to up to 32 points around the guest, and r²SCAN ran up to three of the lowest. Where r²SCAN met a lower start, both searches proposed again from there, for up to six rounds in all. r²SCAN's lowest band from the last start that moves the guest 1.8 Å or more is given, with any that ends in a well preferred. In 1 of the voids a like guest's result pointed to a much lower path or site, so its path, or its whole structure with this guest in its place, was tried too, with more rounds from any lower start. ", "definitions": "The solution energy is the cell's with the guest, less the host's and that of an atom of the guest's element. Where the host relaxed to a lower state once the guest was taken out, that state is the reference (host_settled_by_eV). The barrier is the path's top over its start, and the top over the element is the sum of those two. Any settling of the glass along the path counts in its top and end. An element's reference is its crystal, relaxed in each functional: rhombohedral Bi. A rate is (kT/h) exp(−barrier/kT), with that prefactor assumed, for a guest that is already at the start. It ignores the hop back, and so is no rate of diffusion. Neighbours lie within 0.45 Å of the sum of the two covalent radii. Charges and volumes are Bader's, and are null where the program warned of unstable basins at or beside the guest, and for Be, whose charges proved erratic. Moments are Hirshfeld's, and in a host that is otherwise no magnet a small one on the cell alone may be an artefact. atoms_near lists those within 3.6 Å of the guest, by their x, y and z from it in Å. band is at the one k-point, and gives each image's distance of the guest from its start in Å, and its energy in eV. Of the other bands, an unfinished one was usually stopped as too high, so its top is no saddle, and one to no well ends under 0.05 eV below its top. band's_warnings are the program's own codes. estimated_change_at_a_relaxed_volume_eV comes from the pressures and the bulk modulus, and isn't included in any value.", "lab_check": "This missed its check. It rests on three loose measurements of Cu's activation energy, with a mark of 25% on average. The last probably includes the energy of solution, and our mean top over the element is 58% under it. We found no value that we could use for amorphous Ta–N, Ta–Si–N, Ti–Si–N, W–N or a carbide. In 32 scored cases in metallic glasses the same barrier was on average 53% off, and too low in all. So these single hops' barriers and rates shouldn't be taken for those of long-range diffusion. No solution energy was checked.", "known_errors": "Sites differ, so in nitrides and carbides a case's mean solution energy has a standard error of about 0.24 eV (34% of its typical size), and its mean barrier one of 0.23 eV (18%). In other hosts those are 0.16 eV (26%) and 0.18 eV (16%). A missed path leaves a barrier too high, and a missed site leaves a solution energy too high and usually its barrier too low. A settling of the glass that no run exposed counts as binding, and leaves a solution energy too low. The later rounds of the search lowered the first round's top by over 0.1 eV in 161 of 791 voids. In 5% of hops the motion across the top is chiefly the host's, so the barrier of the guest's own step may differ. In 15 cases, a search twice as hard from another seed moved 90 solution energies by a mean of 0.24 eV (31% of their mean size): 22 down and 14 up by over 0.1 eV, and at worst by 2.0. It moved 88 barriers by a mean of 0.29 eV (22% of their mean size): 22 down and 24 up by over 0.1 eV, and at worst by 2.5. It moved those 15 cases' mean barriers by a mean of 0.16 eV (12% of their mean size). Going from the one k-point to the mesh moved 1309 barriers of voids and vacancies by a mean of 0.05 eV (5% of their mean size), and a 3×3×3 mesh then moved 16 voids' barriers by a mean of 0.02 eV (1% of their mean size). VASP's r²SCAN, on the same structures, differed from 23 barriers by a mean of 0.005 eV (0.5% of their mean size). The test of a top's order left 13 voids' barriers unchanged, 12 of them in metallic glasses. Three more, in trial cells of nitrides, gave no comparison, as the repeat found a lower start. No larger cell was tried.", "note": "These cells have only 0.4 to 0.9 N beside each Si, against 2.2 to 3.2 in our W–Si–N glasses with more N. So fast a quench may leave too few Si–N bonds, and the effect on these values is untested.", "the_host": {"cells": "3 periodic cells with no surface, chosen from four or five for a low energy and no strong Bragg peak, though so small a cell can be partly ordered or demixed. Learned potentials quenched them from the melt (NEP89, under 1 GPa, at about 8 and 30 K/ps; PET-MAD-S 1.6 at about 200 K/ps), with springs to keep hot anions from pairing. The learned PET-MAD-S 1.6 annealed each briefly and kept whichever of 340 or more local disturbances, swaps of unlike atoms among them, lowered it, and r²SCAN relaxed it to about zero stress. Such a glass can still settle further, and a deposited film can be more porous, less pure or crystalline.", "atoms_in_a_cell": {"N": 33, "Si": 22, "W": 55}, "in_r²SCAN_without_spin": {"density_g_cm3": 13.04, "one_cell's_rough_bulk_modulus_GPa": 250, "states_at_the_Fermi_level_per_eV_and_atom": 0.35, "mean_Bader_charges_e": {"N": -1.6, "Si": 0.22, "W": 0.87}}}, "over_the_voids": {"top_over_the_element_eV": {"count": 6, "mean": {"r²SCAN": 5.02, "PBEsol": 4.58, "RPBE": 4.71}, "r²SCAN's_range": [3.07, 6.08], "r²SCAN's_standard_error": 0.44, "methods'_agreement_beyond_0.05_eV": {"on_each_member's_sign": {"agree": 6, "disagree": 0}, "on_each_pair's_order": {"agree": 13, "disagree": 1, "too_close_to_tell": 1}}}}, "voids": [{"cell": 1, "top_over_the_element_eV": {"PBEsol": 4.58, "RPBE": 4.9}, "in_r²SCAN": {"start's_distance_from_the_void_Å": 0.8, "at_the_start": {"neighbours": {"N": {"count": 1, "shortest_Å": 2.63, "mean_Å": 2.63}, "Si": {"count": 3, "shortest_Å": 2.61, "mean_Å": 2.79}, "W": {"count": 8, "shortest_Å": 2.81, "mean_Å": 3.05}}, "charge_e": 0.15, "volume_Å³": 19.4, "moment_μB": 0.0, "atoms_near": "Si -2.08 1.40 -0.72; N 1.26 -0.70 2.20; Si 0.99 2.26 1.23; N 0.72 -2.49 -0.97; W -1.35 -0.09 -2.47; W -1.20 -2.59 0.07; W -0.83 -0.45 2.71; W 1.87 -2.10 0.66; Si 1.40 0.96 -2.49; W 2.73 1.25 -0.30; W -1.53 2.00 1.67; N 3.18 -0.69 -0.07; W -3.32 -0.58 0.62; W 0.61 -1.82 -2.92"}, "host_atoms_displaced_over_1_Å_at_the_start": {"Si": 1}, "rise_in_the_cell's_pressure_on_insertion_GPa": 2.32, "estimated_change_at_a_relaxed_volume_eV": {"solution_energy": -0.08, "barrier": -0.35}, "at_the_top": {"neighbours": {"Si": {"count": 3, "shortest_Å": 2.8, "mean_Å": 2.92}, "W": {"count": 9, "shortest_Å": 2.66, "mean_Å": 3.1}}, "charge_e": 0.14, "volume_Å³": 20.6, "moment_μB": 0.0}, "moving_most_across_the_top": "Si, 3.0 Å from the guest", "at_the_end": {"neighbours": {"Si": {"count": 2, "shortest_Å": 2.96, "mean_Å": 2.97}, "W": {"count": 9, "shortest_Å": 2.73, "mean_Å": 3.08}}, "charge_e": 0.13, "volume_Å³": 21.0, "moment_μB": 0.0}, "jump_Å": 2.2, "neighbours_left_behind": 8, "other_atoms_that_moved_over_1_Å": ["Si 2.7", "Si 1.3", "N 1.2"], "band": [[0.0, 0.0], [0.1, 0.15], [0.2, 0.28], [0.2, 0.54], [0.3, 0.7], [0.3, 0.55], [0.4, 0.79], [0.7, 1.55], [1.2, 2.09], [1.7, 1.6], [2.2, 1.48]], "other_bands'_tops_eV": ["2.05 (to no well)", "3.51 (unfinished)", "3.59 (unfinished)", "5.45 (unfinished)", "2.60 (unfinished)"], "proposed_paths_that_gave_no_band": 2, "moved_with_spin": false, "rise_in_the_cell's_pressure_from_start_to_top_GPa": 2.77}}, {"cell": 1, "doubts": ["Some of these results are doubtful; see the notes after them."], "top_over_the_element_eV": {"r²SCAN": 5.82, "PBEsol": 5.39, "RPBE": 5.42}, "in_r²SCAN": {"start's_distance_from_the_void_Å": 2.9, "at_the_start": {"neighbours": {"Si": {"count": 2, "shortest_Å": 2.58, "mean_Å": 2.79}, "W": {"count": 6, "shortest_Å": 2.83, "mean_Å": 2.9}}, "charge_e": 0.01, "volume_Å³": 21.5, "moment_μB": 0.0, "atoms_near": "Si -1.05 2.34 0.32; N 1.28 0.60 -2.44; W 2.17 -1.49 1.04; W -1.96 -1.51 -1.38; N 0.33 -2.63 1.13; W 1.39 2.22 1.28; W 2.68 0.70 -0.95; W 0.38 2.28 -1.79; N -0.10 -1.62 -2.49; Si -1.50 -2.42 0.95; W 0.72 -2.75 -0.97; N -2.49 1.43 0.97; N -2.16 -1.02 2.02; Si -1.16 0.02 2.99; N -3.35 0.05 -1.17"}, "host_atoms_displaced_over_1_Å_at_the_start": {"Si": 1, "W": 1}, "rise_in_the_cell's_pressure_on_insertion_GPa": 3.56, "estimated_change_at_a_relaxed_volume_eV": {"solution_energy": -0.21, "barrier": -0.35}, "at_the_top": {"neighbours": {"Si": {"count": 2, "shortest_Å": 2.63, "mean_Å": 2.76}, "W": {"count": 6, "shortest_Å": 2.86, "mean_Å": 3.01}}, "charge_e": 0.04, "volume_Å³": 23.5, "moment_μB": 0.0, "atoms_near": "Si -1.05 2.40 -0.18; N 0.57 -2.68 0.75; W 2.33 -1.51 0.67; W 1.35 2.36 0.89; Si -1.30 -2.55 0.50; W -1.92 -1.38 -1.72; N -2.50 1.54 0.46; W 2.58 0.70 -1.42; N -0.06 -1.55 -2.69; W 0.86 -2.73 -1.35; W 0.43 2.33 -2.14; N 1.17 0.65 -2.95; N -2.68 -0.50 1.90; N 1.35 1.44 2.79; Si 3.19 0.66 1.02; W 1.54 -0.54 3.17"}, "moving_most_across_the_top": "Si, 4.5 Å from the guest", "at_the_end": {"neighbours": {"N": {"count": 1, "shortest_Å": 2.22, "mean_Å": 2.22}, "Si": {"count": 2, "shortest_Å": 2.68, "mean_Å": 2.79}, "W": {"count": 5, "shortest_Å": 2.79, "mean_Å": 3.12}}, "charge_e": 0.52, "volume_Å³": 20.8, "moment_μB": 0.0}, "jump_Å": 3.07, "neighbours_left_behind": 7, "other_atoms_that_moved_over_1_Å": ["Si 3.0", "W 1.9", "W 1.3"], "band": [[0.0, 0.0], [0.2, 0.25], [0.5, 2.33], [0.4, -0.23], [0.5, -0.88], [0.2, -1.1], [0.3, -1.71], [0.6, -1.28], [1.3, 0.09], [2.2, -0.02], [3.1, -0.94]], "band's_warnings": ["neb_end_point"], "other_bands'_tops_eV": ["2.72 (unfinished)"], "proposed_paths_that_gave_no_band": 1, "moved_with_spin": false, "rise_in_the_cell's_pressure_from_start_to_top_GPa": 2.2}, "notes_on_the_results": {"doubts": ["The motion across the top is chiefly that of other atoms, so the barrier of the hopping atom's own step may differ.", "Between its ends the band dips 0.8 eV below both, so the barrier isn't that of leaving the lowest state on the way."]}}, {"cell": 2, "doubts": ["Some of these results are doubtful; see the notes after them."], "top_over_the_element_eV": {"r²SCAN": 3.07, "PBEsol": 2.66, "RPBE": 2.92}, "in_r²SCAN": {"start's_distance_from_the_void_Å": 1.4, "at_the_start": {"neighbours": {"Si": {"count": 3, "shortest_Å": 2.75, "mean_Å": 2.81}, "W": {"count": 8, "shortest_Å": 2.78, "mean_Å": 3.16}}, "charge_e": 0.2, "volume_Å³": 21.1, "moment_μB": 0.0, "atoms_near": "Si -1.95 1.40 1.34; Si 0.35 2.29 -1.50; W -1.04 -2.54 0.46; N 2.59 1.09 0.09; W 2.08 0.43 -1.87; Si 0.53 -0.23 2.86; N 1.04 -2.77 0.18; N -0.72 -2.39 -1.65; W -2.18 1.82 -1.09; W 1.36 -2.09 -1.79; W 1.86 1.65 1.86; N 0.85 -0.56 -3.17; W -2.50 -1.56 -1.71; W -0.44 3.40 0.68; W -3.43 -0.48 0.58"}, "host_atoms_displaced_over_1_Å_at_the_start": {"Si": 1}, "rise_in_the_cell's_pressure_on_insertion_GPa": 2.96, "estimated_change_at_a_relaxed_volume_eV": {"solution_energy": -0.17, "barrier": -0.12}, "at_the_top": {"neighbours": {"Si": {"count": 3, "shortest_Å": 2.69, "mean_Å": 2.79}, "W": {"count": 8, "shortest_Å": 2.76, "mean_Å": 3.18}}, "charge_e": 0.23, "volume_Å³": 21.4, "moment_μB": 0.0, "atoms_near": "Si -1.92 1.45 1.21; W -1.04 -2.54 0.29; Si 0.31 2.26 -1.64; N 2.57 1.17 -0.04; W 2.07 0.41 -1.94; Si 1.51 -0.55 2.38; N 1.04 -2.81 -0.01; N -0.75 -2.35 -1.81; W 1.83 1.76 1.72; W -2.20 1.86 -1.20; W 1.32 -2.08 -1.95; N 0.80 -0.53 -3.27; W -3.40 -0.44 0.45; W -2.53 -1.54 -1.85; W -0.45 3.43 0.56"}, "moving_most_across_the_top": "Si, 2.9 Å from the guest", "at_the_end": {"neighbours": {"Si": {"count": 2, "shortest_Å": 2.69, "mean_Å": 2.72}, "W": {"count": 6, "shortest_Å": 2.77, "mean_Å": 2.92}}, "charge_e": -0.02, "volume_Å³": 22.8, "moment_μB": 0.0}, "jump_Å": 2.04, "neighbours_left_behind": 7, "other_atoms_that_moved_over_1_Å": ["Si 2.1", "Si 1.7"], "band": [[0.0, 0.0], [0.1, 0.16], [0.1, 0.54], [0.1, 0.87], [0.3, 0.67], [0.6, 0.56], [1.0, 0.76], [1.6, 0.77], [2.0, 0.59]], "band's_warnings": ["neb_end_point"], "other_bands'_tops_eV": ["1.26", "1.47", "3.83 (unfinished)", "2.02 (unfinished)"], "moved_with_spin": false, "rise_in_the_cell's_pressure_from_start_to_top_GPa": 0.94}, "notes_on_the_results": {"doubts": ["The motion across the top is chiefly that of other atoms, so the barrier of the hopping atom's own step may differ."]}}, {"cell": 2, "took_the_site_of_a_host_atom": "Si", "top_over_the_element_eV": {"r²SCAN": 4.87, "PBEsol": 4.2, "RPBE": 4.51}, "in_r²SCAN": {"start's_distance_from_the_void_Å": 2.3, "at_the_start": {"neighbours": {"W": {"count": 6, "shortest_Å": 2.66, "mean_Å": 2.89}}, "charge_e": -0.01, "volume_Å³": 22.6, "moment_μB": 0.0, "atoms_near": "W 1.43 1.22 -1.89; W 0.03 0.08 2.73; N -1.05 -1.64 2.13; N -0.29 -2.80 -0.68; W -2.19 1.09 -1.62; W 2.01 -2.09 -0.62; W 1.62 2.43 0.76; W -1.99 -1.54 -1.74; Si 1.85 -1.71 2.02; N -0.25 3.09 0.94; N -1.78 0.92 2.59; Si -0.51 0.13 -3.26; N -2.82 -1.71 -0.02; Si 2.58 0.57 2.08; N -2.69 2.14 0.15; W -0.24 -3.31 1.40"}, "host_atoms_displaced_over_1_Å_at_the_start": {"Si": 1}, "rise_in_the_cell's_pressure_on_insertion_GPa": 2.09, "estimated_change_at_a_relaxed_volume_eV": {"solution_energy": -0.08, "barrier": -0.24}, "at_the_top": {"neighbours": {"N": {"count": 2, "shortest_Å": 2.4, "mean_Å": 2.47}, "W": {"count": 8, "shortest_Å": 2.59, "mean_Å": 2.99}}, "charge_e": 0.25, "volume_Å³": 21.2, "moment_μB": 0.0, "atoms_near": "N 2.02 0.25 -1.27; N -0.69 -0.31 2.43; W -1.99 -0.63 -1.54; W 2.53 0.40 0.66; N -2.67 -0.51 0.29; W 0.23 -2.07 2.03; W -1.56 2.12 -1.31; W 1.53 2.32 -1.23; W 0.63 1.31 2.71; W 0.62 -2.13 -2.34; Si -0.07 1.41 -3.14; W -2.66 -0.56 2.25; N -2.66 2.37 0.33; W -0.88 -3.45 -0.43"}, "moving_most_across_the_top": "the guest", "at_the_end": {"neighbours": {"W": {"count": 5, "shortest_Å": 2.66, "mean_Å": 2.73}}, "charge_e": -0.1, "volume_Å³": 22.8, "moment_μB": 0.0}, "jump_Å": 2.14, "neighbours_left_behind": 4, "other_atoms_that_moved_over_1_Å": ["N 3.3", "W 1.8"], "band": [[0.0, 0.0], [0.3, 0.2], [0.5, 1.61], [0.5, 1.08], [0.6, 1.56], [1.2, 2.73], [2.1, 2.16]], "other_bands'_tops_eV": ["4.04 (unfinished)", "4.07 (unfinished)", "4.44 (unfinished)"], "moved_with_spin": false, "rise_in_the_cell's_pressure_from_start_to_top_GPa": 2.09}}, {"cell": 3, "took_the_site_of_a_host_atom": "N", "doubts": ["Some of these results are doubtful; see the notes after them."], "top_over_the_element_eV": {"r²SCAN": 6.08, "PBEsol": 5.63, "RPBE": 5.65}, "in_r²SCAN": {"start's_distance_from_the_void_Å": 2.3, "at_the_start": {"neighbours": {"Si": {"count": 1, "shortest_Å": 2.87, "mean_Å": 2.87}, "W": {"count": 6, "shortest_Å": 2.95, "mean_Å": 3.11}}, "charge_e": 0.1, "volume_Å³": 25.4, "moment_μB": 0.0, "atoms_near": "Si -1.54 -1.68 -1.74; N -0.53 -2.57 1.24; W 1.32 1.29 -2.30; W -2.99 -0.26 -0.17; W 0.33 -2.97 -0.71; N 2.69 0.96 1.12; W 1.33 -2.21 1.75; W 1.78 2.66 0.35; N -2.82 1.38 0.89; W 1.67 0.66 2.75; Si 0.03 2.51 2.16; Si -0.51 3.35 -0.45; Si -1.15 1.98 -2.63; W 3.40 0.79 -0.80"}, "host_atoms_displaced_over_1_Å_at_the_start": {"N": 7, "Si": 5, "W": 6}, "rise_in_the_cell's_pressure_on_insertion_GPa": 3.97, "estimated_change_at_a_relaxed_volume_eV": {"solution_energy": -0.31, "barrier": -0.91}, "at_the_top": {"neighbours": {"N": {"count": 2, "shortest_Å": 2.31, "mean_Å": 2.43}, "Si": {"count": 3, "shortest_Å": 2.5, "mean_Å": 2.81}, "W": {"count": 7, "shortest_Å": 2.7, "mean_Å": 3.15}}, "charge_e": 0.42, "volume_Å³": 21.2, "moment_μB": 0.0}, "moving_most_across_the_top": "W, 3.2 Å from the guest", "at_the_end": {"neighbours": {"N": {"count": 2, "shortest_Å": 2.28, "mean_Å": 2.41}, "Si": {"count": 3, "shortest_Å": 2.49, "mean_Å": 2.83}, "W": {"count": 6, "shortest_Å": 2.71, "mean_Å": 3.1}}, "charge_e": 0.41, "volume_Å³": 21.3, "moment_μB": 0.0}, "jump_Å": 3.57, "neighbours_left_behind": 6, "other_atoms_that_moved_over_1_Å": ["W 2.1", "N 1.2", "N 1.2", "Si 1.2"], "band": [[0.0, 0.0], [0.1, 0.43], [0.1, 0.78], [0.1, 1.69], [0.2, 1.55], [0.6, 2.16], [1.6, 3.54], [2.4, 4.53], [3.3, 5.23], [3.5, 5.44], [3.6, 5.39]], "other_bands'_tops_eV": ["5.44 (to no well)"], "moved_with_spin": false, "rise_in_the_cell's_pressure_from_start_to_top_GPa": 4.1}, "notes_on_the_results": {"doubts": ["The end lies under 0.05 eV below the top, on the band or in the single points, so the guest may fall straight back."]}}, {"cell": 3, "took_the_site_of_a_host_atom": "W", "doubts": ["Some of these results are doubtful; see the notes after them."], "top_over_the_element_eV": {"r²SCAN": 4.9, "PBEsol": 4.98, "RPBE": 4.87}, "in_r²SCAN": {"start's_distance_from_the_void_Å": 2.0, "at_the_start": {"neighbours": {"W": {"count": 8, "shortest_Å": 2.77, "mean_Å": 2.96}}, "charge_e": -0.09, "volume_Å³": 23.0, "moment_μB": 0.0, "atoms_near": "W -1.70 -2.14 -0.45; W 0.30 2.68 -0.76; W -1.10 2.11 1.51; W 1.34 -1.90 -1.71; W 0.80 -2.51 1.21; W 1.66 0.85 -2.25; Si 0.19 -0.62 3.15; W 1.37 1.64 2.45; N -2.89 -1.12 0.97; N 2.90 -0.57 -1.37; W -2.40 2.15 -0.95; N -1.16 -2.98 1.40; W 2.59 -0.85 2.35"}, "host_atoms_displaced_over_1_Å_at_the_start": {"N": 4, "W": 3}, "rise_in_the_cell's_pressure_on_insertion_GPa": 5.38, "estimated_change_at_a_relaxed_volume_eV": {"solution_energy": -0.56, "barrier": -0.4}, "at_the_top": {"neighbours": {"W": {"count": 10, "shortest_Å": 2.8, "mean_Å": 3.02}}, "charge_e": -0.14, "volume_Å³": 22.7, "moment_μB": 0.0, "atoms_near": "W 0.27 0.76 -2.68; W 1.28 -1.04 2.30; W 0.07 1.53 2.41; W -0.07 -2.30 -1.70; W -1.25 2.43 -0.97; W -0.72 -2.68 0.85; N 0.74 2.42 -1.68; Si -1.30 -0.71 2.67; W 2.43 1.42 1.32; W -2.32 1.65 1.24; N -0.83 -0.92 -2.91; W 2.15 -2.50 -0.15; W 2.66 -0.54 -2.24"}, "moving_most_across_the_top": "N, 4.4 Å from the guest", "at_the_end": {"neighbours": {"W": {"count": 8, "shortest_Å": 2.74, "mean_Å": 3.01}}, "charge_e": -0.06, "volume_Å³": 23.1, "moment_μB": 0.0}, "jump_Å": 2.76, "neighbours_left_behind": 5, "other_atoms_that_moved_over_1_Å": ["N 2.5", "N 1.3"], "band": [[0.0, 0.0], [0.1, 0.78], [0.2, 1.08], [0.3, 2.06], [1.2, 1.88], [1.6, 1.74], [1.6, 2.36], [1.5, 2.77], [1.4, 1.84], [1.7, 2.61], [2.8, 2.4]], "band_ended_unconverged_with_forces_eV_Å": {"at_its_top": 0.038, "largest": 0.195}, "moved_with_spin": false, "rise_in_the_cell's_pressure_from_start_to_top_GPa": 1.74}, "notes_on_the_results": {"doubts": ["The motion across the top is chiefly that of other atoms, so the barrier of the hopping atom's own step may differ."]}}], "run_times": ["a search for paths on the learned potential PET-MAD-S 1.6 (111 atoms): 3,845 s on 16 vCPUs (AMD EPYC).", "r²SCAN relaxations and elastic bands in our DFT code, for a guest in a void, 15 runs (111 atoms): 41 to 195 s each on one H100.", "searches for saddles and their ends with a learned potential, and not DFT, 8 runs (111 atoms): 15 to 105 s each on one shared H100.", "a search for paths on the learned potential PET-MAD-S 1.6, 3 runs (111 atoms): 1,628 to 1,958 s each on 4 vCPUs (AMD EPYC, AMD EPYC 9755, Intel Xeon).", "searches for lower electronic states, and single points in r²SCAN, PBEsol and RPBE, in our DFT code, 6 runs (111 atoms): 88 to 108 s each on one H100.", "r²SCAN relaxation of an element's crystal in our DFT code (2 atoms): 18 s on 8 vCPUs (AMD EPYC).", "PBEsol relaxation of an element's crystal in our DFT code (2 atoms): 12 s on 8 vCPUs (AMD EPYC).", "RPBE relaxation of an element's crystal in our DFT code (2 atoms): 13 s on 8 vCPUs (AMD EPYC).", "searches for lower electronic states, and single points in r²SCAN, PBEsol and RPBE, in our DFT code, 3 runs (110 atoms): 29 to 40 s each on one H200."]}